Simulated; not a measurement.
{"formula": "Nb5Ge3", "space_group": "I4/mcm", "property": "orbital make-up of the electronic states", "method": {"name": "r²SCAN, with Löwdin's projections of the states", "program": "our DFT code", "known_error": "In our tests on 61 crystals, our DFT code and VASP agreed within 0.05 eV on a centre and 1 point on a share nine times in ten, but another choice of orbitals often changes a share by 10 to 60% of itself, and typically moves a centre by 0.1 eV, or by 0.3 for an early metal's d and 0.7 for a metal's p."}, "notes": ["Our DFT code projects the states on free atoms' orbitals, made orthogonal by Löwdin's method, and our own script averages over energy, so counts and shares are approximate.", "A shell's centre is the mean energy of the middle 80% of its filled states, over all its element's atoms, and its marks are the means around their 10% and 90% points. Its count includes its share of the bonds, so a formally empty shell has one too.", "Energies are from the Fermi level, and states are counted down to −17 eV. A shell may have gaps between its marks, so its centre is a mean and needn't be a level. Weight in a distant band can pull a mark far out, and the centre too.", "Densities of states are of both spins, and are converged to about 5%, except beside narrow peaks and in dips. Those at the Fermi level are averaged over about 0.1 eV, so beside a steep edge they take in its tail.", "The rest of the states lies in shells that aren't named, such as most elements' outer s, or in no orbital, as between the atoms. Most metals' empty p shells aren't projected on, so their neighbours' counts and shares take in part of that weight."], "caution": "The crystal's structure or ground state is in some doubt; see the notes after the results.", "structure": {"cell": {"a": 10.188, "c": 5.138}, "sites": [["Nb", "4b", 0, 0.5, 0.25], ["Nb", "16k", 0.0758, 0.2222, 0], ["Ge", "4a", 0, 0, 0.25], ["Ge", "8h", 0.1654, 0.6654, 0]], "relaxed_in": "r²SCAN", "starting_structure": "a calculated one from the Materials Project"}, "values": {"filled_shells": {"Nb 4d": {"electrons_per_atom": 4.3, "centre_eV": -2.33, "lower_mark_eV": -5.7, "upper_mark_eV": -0.5}, "Ge 4s": {"electrons_per_atom": 1.2, "centre_eV": -9.54, "lower_mark_eV": -11.3, "upper_mark_eV": -5.9}, "Ge 4p": {"electrons_per_atom": 2.8, "centre_eV": -3.69, "lower_mark_eV": -6.0, "upper_mark_eV": -1.8}}, "states_at_the_fermi_level_per_eV_per_atom": 0.45, "mean_states_per_eV_per_atom_in_ranges_from_the_fermi_level": {"−1.5 to 0 eV": 0.67, "−0.3 to 0 eV": 0.51, "0 to 0.3 eV": 0.46, "0 to 1.5 eV": 0.57}, "shares_at_the_fermi_level_percent": {"Nb 4d": 83, "Ge 4p": 9, "Ge 4s": 1, "the rest": 7}, "states_at_the_fermi_level_per_eV_per_atom_of_its_element": {"Nb 4d": 0.6, "Ge 4s": 0.012, "Ge 4p": 0.11}}, "ground_state": {"method": "r²SCAN", "program": "our DFT code", "energy_above_hull_meV_per_atom": 13, "magnetic_order": "none"}, "notes_on_the_results": {"notes": ["Within 1.5 eV of the Fermi level the density of states, per eV and atom and averaged over about 0.1 eV, is highest (1.04) at the lower end of that range. Within 1.5 eV of the Fermi level it is lowest (0.43) at +0.05 eV.", "The remaining notes are on the crystal's structure and ground state.", "The crystal lies 13 meV per atom above another structure of this formula, one from Alexandria in space group I4/mcm too but with its atoms arranged differently."]}, "run_times": {"this_property": ["Our DFT code, r²SCAN single point with density of states (16 atoms, 8×8×8 k-mesh, 14×14×14 k-mesh for the density of states): 96 s on 16 vCPUs (AMD EPYC)."]}}